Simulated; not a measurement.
{"property": "XPS core-level shifts at a defect", "host": "4H-SiC", "formula": "SiC", "space_group": "P6_3mc", "defect": "P on a site of C next to a vacancy of Si", "symbol": "P_C–v_Si(-3)", "charge": -3, "series": ["Core-level shifts of P in 4H-SiC", "Core-level shifts of the host's atoms around a guest on a site of C next to a vacancy of Si in 4H-SiC"], "method": "Every value is calculated by DFT, and not measured, in the plane-wave PAW program VASP 6.6.1. The cell has 160 sites, on a lattice from r²SCAN in our DFT code, with one mean-value k-point, a cutoff of 410 eV and the PAW files C, P_GW and Si_GW. The start is the lowest state of this charge in an earlier search of many sites, shapes and spins, in r²SCAN and HSE06. Its relaxation is in the meta-GGA r²SCAN, as a closed shell. That state's bonds, charges and core levels are used to choose at most three atoms, within 5.5 Å of the defect. On that structure, r²SCAN, the screened hybrid HSE06 and the GGA PBEsol give each one's binding energy as the difference of two total energies (ΔSCF), without and with a whole core hole. Its electron leaves the cell, the valence electrons relax, and the atoms and the other core electrons are held. The hole has no spin, and there is no spin–orbit coupling. Such an energy holds a constant of the PAW file, so only its shift is given, from a reference in the same supercell. Our own code aligns each cell with the perfect one by its far atoms' core levels, and takes out the potential of a charged defect's images, as Kumagai and Oba's point charges (Phys. Rev. B 89, 195205) in the crystal's calculated static permittivity. Bader charges are from critic2, with the smooth valence density summed in the whole density's basins, so they can differ from all-electron ones. The warm-ups start from neutral atoms' density, which in a charged cell draws a harmless warning from VASP's mixer (BRMIX).", "definitions": "A positive shift is to a higher binding energy. It's that between two peaks of one sample, with one Fermi level, in the limit of few defects. A defect that moves the Fermi level also moves all the peaks together, which isn't counted. A charged defect's own potential is counted, with no screening by free carriers or by a nearby defect of the other sign. The initial-state part is from the Kohn–Sham core level in the ground state, and the screening part is the rest, which is negative where the electrons screen the hole better than at the reference. The final state is the one that an SCF with a closed shell reached, and there are no satellites, widths or intensities. Few atoms lie beside a dilute defect, so a shift doesn't show that its peak could be seen. A small v is a vacancy.", "lab_check": "This method missed its lab check, whose mark was a mean miss of 25%. On 36 shifts of a host's atom with one or two known bonds changed, r²SCAN's mean miss was 0.63 eV, or 56% of the measured shifts' mean size (59% in HSE06 and 52% in PBEsol). Of the 34 that were measured at 0.3 eV or more, it gave 33 the right sign and 1 almost no shift, but it gave the smaller shift of Si–H in silicon the wrong sign. All are lines of O, C, Si, Ge or As, so no metal's line was checked, and none was measured at a lone defect in a bulk crystal. They are of the same bond at a surface, at an interface or in a film, where its strain, screening and charge differ. Our shift was too large in 13 of the 14 where our defect was charged (mostly O–H), and too small in 15 of the 22 where it was neutral. On 6 shifts between two forms of a guest, mostly in heavily doped or implanted samples, r²SCAN's mean miss was 2.55 eV (89%), with every sign right. Most of that miss is from two shifts in SiO₂ between forms of opposite charge, which it made about 2.5 times too large.", "known_error": "In our tests in r²SCAN, a cell about twice as large moved 35 shifts at 16 charged defects by a mean 0.02 eV (1.5% of their mean size) and at most 0.08, and 12 shifts at 6 neutral ones by a mean 0.04 eV (6%) and at most 0.15, at a deep defect in silicon. A cutoff of 600 eV with harder PAW files for the light elements moved 20 shifts by a mean 0.01 eV (0.7%). Like atoms' core levels in the perfect cells differ by up to 0.04 eV, and mostly by under 0.01, so a shift of under 0.1 eV means little. Searching 61 defects again, with three times the random moves, found a lower state at 7 of their 183 stable charges (4%).", "notes": ["In our tests on a few gas molecules, the frozen core of this PAW file for P made P 2p shifts about 8% larger than all-electron ΔSCF's in PySCF.", "In our tests on a few gas molecules, the frozen core of this PAW file for Si made Si 2p shifts about 10% larger than all-electron ΔSCF's in PySCF with bonds to F or Cl, and about 20% with bonds to O."], "lines": [{"line": "P 2p", "atom": "P1", "which": "the defect's own P", "neighbours_in_r²SCAN": "3 Si at 2.18 Å", "Bader_charge_in_r²SCAN_e": -1.59, "against": "the line of P_Si(+1) in the same crystal", "shift_eV": {"r²SCAN": -5.35, "HSE06": -5.37, "PBEsol": -4.99}, "agreement_between_methods": "The three methods agree on the sign. They span 0.38 eV, or 7% of their mean size.", "parts_in_r²SCAN_eV": {"initial_state": -5.08, "screening": -0.27}, "alignment_and_images_included_in_r²SCAN_eV": -1.38, "reference_sites_in_r²SCAN": [{"neighbours": "4 C at 1.82 Å", "Bader_charge_e": 2.33}]}, {"line": "Si 2p", "atom": "Si7", "which": "the Si whose bonds the defect changes most, or one of several such, which is on or near a site of its own, 2.2 Å from the nearest part of the defect", "neighbours_in_r²SCAN": "3 C at 1.88 to 1.91 Å and 1 P at 2.18 Å", "Bader_charge_in_r²SCAN_e": 2.53, "against": "the line of Si on the same kind of site in the perfect crystal", "shift_eV": {"r²SCAN": -1.39, "HSE06": -1.37, "PBEsol": -1.34}, "shift_from_the_mean_line_of_all_its_sites_eV": {"r²SCAN": -1.37, "HSE06": -1.35, "PBEsol": -1.32}, "agreement_between_methods": "The three methods agree on the sign. They span 0.05 eV, or 4% of their mean size.", "parts_in_r²SCAN_eV": {"initial_state": -1.18, "screening": -0.21}, "alignment_and_images_included_in_r²SCAN_eV": -1.01, "reference_sites_in_r²SCAN": [{"share": 0.5, "neighbours": "4 C at 1.88 to 1.89 Å", "Bader_charge_e": 2.74, "shift_from_the_mean_eV": -0.02}, {"is_this_atom's": true, "share": 0.5, "neighbours": "4 C at 1.89 to 1.90 Å", "Bader_charge_e": 2.73, "shift_from_the_mean_eV": 0.02}]}, {"line": "C 1s", "atom": "C2", "which": "the C whose bonds the defect changes most, or one of several such, which is on or near a site of its own, 2.1 Å from the nearest part of the defect", "neighbours_in_r²SCAN": "3 Si at 1.78 Å", "Bader_charge_in_r²SCAN_e": -2.62, "against": "the line of C on the same kind of site in the perfect crystal", "shift_eV": {"r²SCAN": -2.96, "HSE06": -3.0, "PBEsol": -2.79}, "shift_from_the_mean_line_of_all_its_sites_eV": {"r²SCAN": -2.99, "HSE06": -3.02, "PBEsol": -2.81}, "agreement_between_methods": "The three methods agree on the sign. They span 0.21 eV, or 7% of their mean size.", "parts_in_r²SCAN_eV": {"initial_state": -2.73, "screening": -0.23}, "alignment_and_images_included_in_r²SCAN_eV": -1.02, "reference_sites_in_r²SCAN": [{"is_this_atom's": true, "share": 0.5, "neighbours": "4 Si at 1.88 to 1.90 Å", "Bader_charge_e": -2.73, "shift_from_the_mean_eV": -0.03}, {"share": 0.5, "neighbours": "4 Si at 1.89 Å", "Bader_charge_e": -2.73, "shift_from_the_mean_eV": 0.03}]}], "structure_in_r²SCAN": {"shape": "One P lies 0.53 Å from a 4-fold site of C, with 3 Si at 2.18 Å. A 4-fold site of Si is empty, 1.36 Å from the P. The empty site of Si is of kind 1 of 2, which has 4 C at 1.88 to 1.89 Å in the perfect crystal. The site of C that holds P is of kind 2 of 2, which has 4 Si at 1.89 Å in the perfect crystal.", "largest_force_eV_per_Å": 0.03, "triplet_above_the_closed_shell_at_this_structure_and_k_point_eV": 1.45, "nearest_and_most_shifted_atoms": {"columns": "atom, x, y and z (Å from the defect's middle), Bader charge (e), and initial-state shift (eV; C 1s, P 2p and Si 2p) from its own site in the perfect crystal, or for one of the defect's own atoms from its reference", "rows": ["P1 0.000 0.001 0.679 -1.59 -5.08", "C2 -1.717 0.984 -1.365 -2.62 -2.73", "C3 -0.003 -1.980 -1.365 -2.62 -2.72", "C4 1.730 0.997 -1.368 -2.62 -2.68", "Si5 0.000 1.851 1.831 +2.54 -1.19", "Si6 1.604 -0.924 1.832 +2.54 -1.19", "Si7 -1.607 -0.927 1.827 +2.53 -1.18", "Si8 -1.538 0.886 -3.137 +2.73 -1.56", "Si9 0.000 -1.776 -3.138 +2.73 -1.56", "Si10 1.541 0.888 -3.140 +2.73 -1.55", "Si11 -1.549 2.628 -0.704 +2.75 -1.50", "Si12 1.505 -2.656 -0.705 +2.75 -1.50", "Si13 -1.509 -2.664 -0.707 +2.75 -1.48", "Si14 -3.062 0.023 -0.706 +2.75 -1.49", "Si15 1.553 2.639 -0.704 +2.75 -1.47", "Si16 3.064 0.025 -0.703 +2.75 -1.47"]}, "references": {"P_Si(+1)": "One P lies on a 4-fold site of Si, with 4 C at 1.82 Å. The site of Si that holds P is of kind 1 of 2, which has 4 C at 1.88 to 1.89 Å in the perfect crystal."}, "primitive_cell_Å": ["3.0779 0.0000 0.0000", "-1.5390 2.6655 0.0000", "0.0000 0.0000 10.0772"], "supercell_matrix": [[0, 4, 0], [2, -1, -1], [-5, -2, 0]], "nearest_image_Å": 12.3}, "run_times": ["r²SCAN relaxation in VASP, with core levels and a triplet's single point, 2 runs (159 to 160 atoms): 224 to 442 s each on 16 vCPUs (AMD EPYC, Intel Xeon).", "r²SCAN relaxation of the perfect cell in VASP, with core levels and Bader charges (160 atoms): 369 s on 16 vCPUs (AMD EPYC).", "r²SCAN single point in VASP, and its Bader charges in critic2, 3 runs (159 to 160 atoms): 203 to 301 s each on 16 vCPUs (AMD EPYC, Intel Xeon).", "r²SCAN single points without a core hole and with each, in VASP, from a semilocal warm-up, 4 runs (159 to 160 atoms): 296 to 752 s each on 16 vCPUs (AMD EPYC).", "HSE06 single point without a core hole, in VASP, from a semilocal warm-up, 3 runs (159 to 160 atoms): 511 to 651 s each on 16 vCPUs (AMD EPYC).", "HSE06 single point with a core hole, in VASP, from a semilocal warm-up, 8 runs (159 to 160 atoms): 397 to 755 s each on 16 vCPUs (AMD EPYC, Intel Xeon).", "PBEsol single points without a core hole and with each, in VASP, from a semilocal warm-up, 4 runs (159 to 160 atoms): 174 to 383 s each on 16 vCPUs (AMD EPYC, Intel Xeon).", "PBEsol single point without a core hole, in VASP, from a semilocal warm-up (160 atoms): 72 s on 16 vCPUs (AMD EPYC)."]}